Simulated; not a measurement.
{"formula": "Zn2P2O7", "space_group": "C2/m", "property": "vacancy", "of": {"defect": "Zn vacancy", "charge": 0}, "method": {"name": "r²SCAN supercell, relaxed in a fixed cell", "program": "dft", "known_error": "In 25 pure metals the vacancy's energy was 0.3 eV from the measured one on average and up to 1.1 eV off, and five vacancies other than O's in compounds with a gap were 0.2 to 1.1 eV too low; no alloy or metallic compound was checked, and of magnetic compounds only two oxides, whose O vacancies were 0.3 and 0.9 eV too high."}, "notes": ["It is in a supercell of 99 atoms that repeats every 10.6 Å.", "In the compound the chemical potential of Zn is at most its element's, and wherever it is lower, the vacancy costs less by as much.", "Only the neutral defect was calculated, though in a crystal with a gap a charged one may cost less.", "The remaining notes are on the crystal's structure and ground state.", "A real form can lie above another if it is made at high pressure or temperature. DFT can also misrank two forms, as r²SCAN puts rutile above anatase, and hcp Co above bcc.", "The gap in r²SCAN is typically 20 to 30% too narrow, by our tests."], "caution": "Some of these results are doubtful; see the notes after them.", "values": {"formation_energy_with_its_atom_put_in_its_element_eV": 6.81, "the_same_with_no_atom_moved_eV": 8.04, "element_as": "hcp Zn (space group P6_3/mmc)", "change_of_net_moment_muB": 0.0}, "structure": {"cell": {"a": 6.564, "b": 8.264, "c": 4.512, "beta": 104.86}, "sites": [["Zn", "4g", 0, 0.3094, 0], ["P", "4i", 0.2157, 0, 0.4071], ["O", "2c", 0, 0, 0.5], ["O", "4i", 0.382, 0, 0.7136], ["O", "8j", 0.2224, 0.153, 0.222]], "relaxed_in": "r²SCAN", "starting_structure": "a calculated one from the Materials Project"}, "ground_state": {"method": "r²SCAN", "program": "dft", "energy_above_hull_meV_per_atom": 10, "magnetic_order": "none"}, "notes_on_the_results": {"notes": ["Relaxing moves the nearest atoms: 6 O by 0.02 to 0.52 Å outwards. The distances that shorten by 0.4 Å or more, to under 3.6 Å, are 1 O–Zn from 3.41 to 2.83 Å, 1 O–Zn from 3.41 to 2.95 Å, 2 O–P from 3.89 to 3.47 Å, 5 O–O from 3.46 to 2.98 Å, 1 O–O from 3.65 to 3.20 Å and 2 O–O from 4.31 to 3.58 Å. Further out, 2 O move by 0.6 Å.", "The crystal's gap in r²SCAN is 4.56 eV, and the vacancy leaves 2.0 holes in the valence band or near it. Electrons or holes crowd the band of so small a cell, and an estimate of that, 0.33 eV, has been taken off the energy. Even so, the vacancy's energy can lie 0.5 eV from a lone one's.", "Many real oxides, nitrides and halides trap a hole on one or two anions beside a cation's vacancy, and a functional without exact exchange tends to spread it. So such a vacancy's empty levels may lie much deeper in the gap, and nothing here shows that it is a shallow acceptor.", "The vacancy is set against the supercell relaxed without it, which lies 0.12 eV under the undistorted crystal. A learned potential (PET-OMat) gave DFT its first guess, and found no other low minimum by pushing the atoms around this vacancy. From the undistorted crystal, DFT reached the same energy. Four further starting structures for DFT had a new bond between two of the vacancy's anions. Those gave no clearly lower form. Also relaxed: the same site from a starting structure with bonded anions, 0.02 eV higher (its largest move is O's 0.64 Å).", "The remaining notes are on the crystal's structure and ground state.", "The crystal lies 10 meV per atom above another structure of this formula, one from the Materials Project in space group Pbcm.", "Another structure of this formula, a measured one (COD 2310787) in space group C2/c, lies 7 meV per atom below the crystal."]}, "run_times": {"this_property": ["The learned potential PET-OMat, relaxations of a supercell with a vacancy (98 atoms, 1 defect position): 4.2 min on 16 vCPUs (AMD EPYC).", "r²SCAN relaxation in a fixed cell, 7 runs (8 k-points): from 51 s (98 atoms, 10 steps) to 97 s (99 atoms, 12 steps) on 16 vCPUs (AMD EPYC), summing to 8.5 min.", "r²SCAN single point, 16 runs: from 22 s (98 atoms, 8 k-points) to 70 s (98 atoms, 8 k-points, spin-polarised) on 16 vCPUs (AMD EPYC), summing to 13 min.", "r²SCAN single point, 2 runs (11 atoms): 11 s (72 k-points) and 18 s (162 k-points) on 4 vCPUs (AMD EPYC).", "Together these used 6.8 vCPU-hours.", "Its runs, timed or not, include those on the perfect crystal, but not any shared ones behind its element's energy."]}}